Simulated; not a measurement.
{"formula": "EuV2O6(IO3)", "space_group": "Pbcm", "property": "band gap", "method": {"name": "HSE06, without phonons or spin–orbit coupling", "program": "dft", "known_error": "We have no test on trivalent europium, whose empty 4f level may set the gap, and in our tests on three chalcogenides of divalent europium, whose gaps start from 4f levels, HSE06 was 1 to 1.5 eV narrower than the measured gap."}, "notes": ["The least direct gap is taken within one spin.", "Spin–orbit coupling, which is left out, splits a partly filled f shell, and may change this gap markedly.", "Coordinates of k are in the reciprocal axes of the conventional cell.", "The remaining notes are on the crystal's structure and ground state.", "r²SCAN puts Eu's filled 4f levels too high, which narrows the gap of a compound of divalent Eu or closes it, and its volume can be 5% too small. It also binds trivalent Eu too weakly, by about 0.6 eV for each Eu atom beyond its usual error, in our test against measurement.", "r²SCAN can choose the wrong magnetic order, or give one to a crystal that really has none."], "caution": "The crystal's structure or ground state is in some doubt; see the notes after the results.", "structure": {"cell": {"a": 6.971, "b": 14.329, "c": 7.187}, "sites": [["Eu", "4d", 0.1499, 0.0463, 0.25], ["V", "4c", 0.4642, 0.25, 0], ["V", "4d", 0.1765, 0.7708, 0.25], ["I", "4d", 0.2962, 0.4446, 0.25], ["O", "4c", 0.7422, 0.25, 0], ["O", "4d", 0.0066, 0.6921, 0.25], ["O", "4d", 0.0779, 0.8754, 0.25], ["O", "4d", 0.4721, -0.0012, 0.25], ["O", "4d", 0.4672, 0.7795, 0.25], ["O", "8e", 0.1733, 0.5122, 0.0691], ["O", "8e", 0.3297, 0.1575, 0.0454]], "relaxed_in": "r²SCAN", "starting_structure": "a measured one from the Crystallography Open Database"}, "values": {"band_gap_eV": 2.7, "gap_type": "indirect, but nearly direct", "valence_top_at": "Γ", "conduction_bottom_at": "zone-boundary point k = (0.5, 0.5, 0.5)", "least_direct_gap_eV": 2.71, "least_direct_gap_at": "Γ", "band_gap_with_spin_orbit_eV": null}, "ground_state": {"method": "r²SCAN", "program": "dft", "energy_above_hull_meV_per_atom": 8, "band_gap_eV": 0.36, "band_gap_with_spin_orbit_eV": 0.39, "magnetic_order": "ferromagnetic", "kind_of_order_is_decided_in_this_method": false}, "notes_on_the_results": {"notes": ["Both edges belong to the majority spin.", "HSE06 with spin–orbit coupling isn't set up here for magnets. The change that the coupling makes in r²SCAN would leave a gap of 2.73 eV, but what it does to this partly filled shell there needn't hold in HSE06.", "The remaining notes are on the crystal's structure and ground state.", "Its Eu has a moment of about 6 μB, which marks it as trivalent, or nearly so. The real trivalent ion has no moment in its ground state, since its orbital moment, which is left out here, cancels its spin. r²SCAN also puts its one empty majority-spin 4f level at or just above the Fermi level, which closes any real gap or makes it far too narrow.", "The magnetic order is undecided, since the lowest states are too close to rank with confidence.", "A distortion to a lower symmetry shifts atoms by up to 0.03 Å, which is averaged out in the structure that is given.", "The ground state's band edges weren't searched for again with spin–orbit coupling, so its gap with that may be too wide."]}, "run_times": {"this_property": ["HSE06 single point with band energies (52 atoms, 12 k-points, bands at 8 k-points, spin-polarised): 8.7 min on 32 vCPUs (Intel Xeon)."]}}